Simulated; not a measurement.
{"material": "amorphous Mg₀.₈Ta₀.₂O₁.₃ on SiGe₃", "family": "amorphous insulators on silicon, germanium and other cubic channels", "design": {"channel": "SiGe3", "host": "Mg", "guest": "Ta", "share": 0.2, "nitrogen": 0}, "what": "one cell of amorphous Mg₀.₈Ta₀.₂O₁.₃", "formula": "Mg40Ta10O65", "method": "Quenched from the melt with the learned potential PET-MAD, which also gave the vibrations, and relaxed with its cell in r²SCAN (our DFT code). The gap with vibrations is from one snapshot, so its difference from the gap at rest is noisy. A gap is at Γ. It passes over one filled level for every 20 anions, and up to as many empty ones that are spread over fewer than ten atoms. The optical permittivity is from r²SCAN in VASP.", "check_against_measurements": {"summary": "This method failed its check, against internal photoemission from one group on 12 channels and photoemission from seven groups on silicon. Between channels, a change in the insulator's conduction edge over the channel's valence edge was 0.68 eV off (root mean square), where 0.5 was allowed and predicting no change gives 0.70. A change of insulator was 0.69 eV off for electrons, against 0.64, and 0.87 for holes, against 0.92. Without silica, both were about twice as far off as predicting no change. Against internal photoemission, the conduction edges of insulators other than silica lay 0.5 eV too low on silicon, on average, and 0.5 eV too high on germanium. Barriers for holes were 0.7 eV too high on average, and Al₂O₃'s and HfO₂'s on silicon 0.9 to 2.3 eV too high. Nine of the alloy channels weren't compared, SiGe among them. The channel's gap, which the barrier for electrons subtracts, is unchecked, as are the density, the permittivity and the bonds.", "properties": {}}, "caveats": ["By our own rule, a cell is partly crystallised if its cations' strongest Bragg peak is over half a perfect crystal's. Glassy ones have 0.15 to 0.4 of it, and some lie between.", "The hybrid's gaps of these glasses can miss those of real films by about 2 eV either way. Silica's is 9.9 eV against a measured 8.9 (Afanas'ev and Stesmans, 2000)."], "quench_ps": 13.8, "partly_crystallised": false, "density_g_cm3": 4.523, "optical_permittivity_zz": 3.16, "gap_ev": {"r2scan": 4.032, "hse06": 5.042, "dielectric_dependent_pbe0": 6.408, "dielectric_dependent_pbe0_with_vibrations": 6.109}, "cations": {"Mg": {"anions_around": 4.7, "median_bond_angstrom": 2.032}, "Ta": {"anions_around": 5.3, "median_bond_angstrom": 1.943}}, "largest_force_left_ev_angstrom": 0.037, "structure_from_learned_potential": {"lattice_angstrom": [[11.193, 0.0, 0.0], [0.0, 11.193, 0.0], [0.0, 0.0, 11.193]], "sites_fractional": [["Mg", 0.8637, 0.2407, 0.2735], ["Mg", 0.5026, 0.8884, 0.0887], ["Mg", 0.0473, 0.9937, 0.163], ["Mg", 0.803, 0.3318, 0.5784], ["Mg", 0.2211, 0.8382, 0.9854], ["O", 0.1318, 0.7111, 0.3675], ["O", 0.6406, 0.9931, 0.111], ["O", 0.7062, 0.9892, 0.6863], ["Mg", 0.1626, 0.9916, 0.4285], ["Ta", 0.2554, 0.7439, 0.234], ["O", 0.8298, 0.1239, 0.5432], ["O", 0.0046, 0.1572, 0.3962], ["Mg", 0.9371, 0.4649, 0.3019], ["O", 0.4548, 0.1218, 0.6876], ["O", 0.8316, 0.8348, 0.1841], ["O", 0.1834, 0.3882, 0.7641], ["O", 0.6276, 0.5969, 0.4551], ["O", 0.5973, 0.6176, 0.8106], ["O", 0.7838, 0.8805, 0.4234], ["Mg", 0.9471, 0.7732, 0.9069], ["O", 0.8165, 0.9019, 0.908], ["Mg", 0.6137, 0.1498, 0.1699], ["Mg", 0.1124, 0.9639, 0.7586], ["Mg", 0.2904, 0.1271, 0.6082], ["Ta", 0.8737, 0.0274, 0.4096], ["Ta", 0.8097, 0.0332, 0.8044], ["Mg", 0.129, 0.2436, 0.2943], ["O", 0.3872, 0.6351, 0.295], ["O", 0.7386, 0.4792, 0.6592], ["Mg", 0.0382, 0.5982, 0.0778], ["O", 0.2571, 0.1109, 0.8275], ["Mg", 0.091, 0.3316, 0.0539], ["Mg", 0.403, 0.99, 0.8162], ["O", 0.0863, 0.4558, 0.3982], ["O", 0.1775, 0.1138, 0.1666], ["O", 0.3141, 0.0954, 0.4344], ["O", 0.8096, 0.3741, 0.3935], ["Mg", 0.4146, 0.7403, 0.7746], ["O", 0.2552, 0.271, 0.0056], ["Mg", 0.4821, 0.5016, 0.8804], ["O", 0.6712, 0.4194, 0.9415], ["Mg", 0.9757, 0.773, 0.2734], ["O", 0.5181, 0.8623, 0.2779], ["Mg", 0.9202, 0.6795, 0.6704], ["Mg", 0.4364, 0.6368, 0.4618], ["O", 0.9619, 0.0702, 0.7576], ["O", 0.1153, 0.9833, 0.9721], ["O", 0.7351, 0.7274, 0.6392], ["O", 0.3707, 0.9937, 0.0096], ["Mg", 0.2976, 0.2805, 0.83], ["Mg", 0.6887, 0.9064, 0.2634], ["O", 0.7606, 0.0903, 0.3077], ["O", 0.9609, 0.3197, 0.6651], ["O", 0.924, 0.6116, 0.2083], ["O", 0.659, 0.2528, 0.6921], ["O", 0.012, 0.8074, 0.7485], ["Mg", 0.7654, 0.5358, 0.8522], ["Ta", 0.2377, 0.0936, 0.0061], ["O", 0.4852, 0.4752, 0.6237], ["O", 0.0991, 0.4769, 0.9673], ["O", 0.9287, 0.5411, 0.7868], ["O", 0.9757, 0.2914, 0.9214], ["O", 0.5311, 0.8651, 0.8159], ["O", 0.1107, 0.7072, 0.9535], ["O", 0.122, 0.5981, 0.6537], ["Ta", 0.4921, 0.2926, 0.6436], ["Ta", 0.4386, 0.978, 0.3745], ["O", 0.7482, 0.1499, 0.9067], ["Mg", 0.8029, 0.9659, 0.0721], ["Mg", 0.4971, 0.6381, 0.1519], ["Mg", 0.6132, 0.2606, 0.8748], ["O", 0.2795, 0.5549, 0.4891], ["O", 0.3234, 0.3006, 0.6074], ["O", 0.8138, 0.6694, 0.9532], ["Ta", 0.6182, 0.3976, 0.1053], ["O", 0.4492, 0.4886, 0.0561], ["O", 0.5509, 0.2571, 0.4867], ["Mg", 0.6523, 0.4452, 0.36], ["Mg", 0.7687, 0.6768, 0.1232], ["Mg", 0.596, 0.8609, 0.6443], ["Mg", 0.6424, 0.1085, 0.5724], ["O", 0.1381, 0.0418, 0.5971], ["O", 0.4841, 0.1053, 0.2777], ["O", 0.5329, 0.3554, 0.2562], ["Ta", 0.1025, 0.5951, 0.486], ["O", 0.935, 0.6484, 0.4941], ["O", 0.1242, 0.829, 0.1627], ["O", 0.7451, 0.2877, 0.1437], ["O", 0.4615, 0.3385, 0.8177], ["O", 0.9133, 0.0898, 0.1163], ["O", 0.198, 0.5869, 0.1683], ["O", 0.0119, 0.9369, 0.3453], ["Mg", 0.859, 0.2213, 0.0237], ["Mg", 0.4197, 0.2479, 0.3643], ["Mg", 0.29, 0.4861, 0.6582], ["Mg", 0.6606, 0.7684, 0.9045], ["O", 0.3499, 0.7646, 0.0913], ["O", 0.2866, 0.3265, 0.2738], ["O", 0.5285, 0.253, 0.046], ["O", 0.2924, 0.8771, 0.3513], ["O", 0.6626, 0.5402, 0.192], ["O", 0.0008, 0.3298, 0.2003], ["O", 0.3307, 0.5926, 0.8256], ["Mg", 0.1595, 0.7099, 0.7817], ["Mg", 0.2612, 0.4917, 0.3132], ["O", 0.4844, 0.7209, 0.6093], ["O", 0.541, 0.9704, 0.5059], ["Mg", 0.3799, 0.3281, 0.1222], ["Mg", 0.0032, 0.1593, 0.6036], ["Mg", 0.2484, 0.5715, 0.9853], ["Mg", 0.7723, 0.7124, 0.4663], ["Ta", 0.023, 0.4026, 0.8033], ["Ta", 0.6192, 0.5905, 0.6377], ["O", 0.2711, 0.8514, 0.8029], ["O", 0.6019, 0.744, 0.0653]]}, "structure_after_r2scan": {"lattice_angstrom": [[10.814, 0.105, -0.204], [0.105, 11.359, -0.044], [-0.204, -0.044, 11.428]], "sites_fractional": [["Mg", 0.8735, 0.2348, 0.2712], ["Mg", 0.5007, 0.884, 0.0931], ["Mg", 0.05, 0.9871, 0.182], ["Mg", 0.8235, 0.327, 0.551], ["Mg", 0.2413, 0.8365, 0.9692], ["O", 0.142, 0.7071, 0.3681], ["O", 0.6367, 0.9902, 0.1126], ["O", 0.7105, 0.9894, 0.6813], ["Mg", 0.1523, 0.0011, 0.4312], ["Ta", 0.2474, 0.7441, 0.2287], ["O", 0.8409, 0.1372, 0.5421], ["O", 0.0115, 0.1426, 0.3708], ["Mg", 0.9451, 0.4574, 0.2873], ["O", 0.4535, 0.1199, 0.6896], ["O", 0.8184, 0.829, 0.2032], ["O", 0.183, 0.4049, 0.7815], ["O", 0.6231, 0.6077, 0.4523], ["O", 0.6202, 0.6136, 0.8087], ["O", 0.7702, 0.896, 0.4361], ["Mg", 0.9629, 0.7853, 0.9072], ["O", 0.8101, 0.893, 0.9108], ["Mg", 0.6157, 0.1459, 0.1691], ["Mg", 0.1183, 0.9592, 0.7571], ["Mg", 0.2916, 0.1328, 0.5991], ["Ta", 0.8727, 0.031, 0.4153], ["Ta", 0.803, 0.0262, 0.8127], ["Mg", 0.1462, 0.2272, 0.2839], ["O", 0.3863, 0.6374, 0.2931], ["O", 0.7367, 0.4664, 0.6113], ["Mg", 0.0234, 0.6158, 0.07], ["O", 0.2473, 0.1083, 0.826], ["Mg", 0.0865, 0.3392, 0.0511], ["Mg", 0.4058, 0.9924, 0.8093], ["O", 0.0895, 0.4597, 0.3948], ["O", 0.1869, 0.0983, 0.1613], ["O", 0.3007, 0.1077, 0.4246], ["O", 0.8202, 0.3721, 0.3795], ["Mg", 0.42, 0.7419, 0.7661], ["O", 0.2442, 0.2625, 0.0014], ["Mg", 0.4904, 0.5045, 0.8821], ["O", 0.6698, 0.4237, 0.952], ["Mg", 0.9713, 0.7649, 0.2857], ["O", 0.5127, 0.8693, 0.2777], ["Mg", 0.9263, 0.6775, 0.6656], ["Mg", 0.4357, 0.6479, 0.4575], ["O", 0.9597, 0.0645, 0.7746], ["O", 0.1161, 0.9687, 0.9617], ["O", 0.7412, 0.7246, 0.6364], ["O", 0.3731, 0.9881, 0.9986], ["Mg", 0.2914, 0.2753, 0.8256], ["Mg", 0.684, 0.9189, 0.2716], ["O", 0.7617, 0.0929, 0.3045], ["O", 0.9679, 0.3198, 0.6683], ["O", 0.9255, 0.608, 0.2131], ["O", 0.6521, 0.2486, 0.7102], ["O", 0.0122, 0.8072, 0.7472], ["Mg", 0.7755, 0.5436, 0.887], ["Ta", 0.2313, 0.0852, 0.9994], ["O", 0.4857, 0.4777, 0.6381], ["O", 0.0831, 0.4835, 0.9702], ["O", 0.9123, 0.5397, 0.7801], ["O", 0.9656, 0.2946, 0.9195], ["O", 0.539, 0.8654, 0.8069], ["O", 0.1267, 0.7078, 0.9465], ["O", 0.1187, 0.5994, 0.65], ["Ta", 0.4922, 0.3039, 0.6529], ["Ta", 0.4277, 0.9847, 0.3686], ["O", 0.7389, 0.14, 0.9128], ["Mg", 0.8012, 0.9486, 0.0785], ["Mg", 0.4927, 0.6372, 0.1477], ["Mg", 0.6103, 0.2621, 0.8843], ["O", 0.2867, 0.5549, 0.4926], ["O", 0.313, 0.3024, 0.628], ["O", 0.85, 0.6698, 0.9787], ["Ta", 0.6203, 0.3944, 0.1133], ["O", 0.4388, 0.4893, 0.0541], ["O", 0.539, 0.2536, 0.5], ["Mg", 0.6641, 0.463, 0.359], ["Mg", 0.7682, 0.677, 0.1329], ["Mg", 0.5997, 0.8584, 0.6389], ["Mg", 0.6165, 0.1065, 0.5888], ["O", 0.1354, 0.0432, 0.5993], ["O", 0.4876, 0.1085, 0.2804], ["O", 0.5458, 0.3594, 0.2639], ["Ta", 0.1059, 0.5959, 0.482], ["O", 0.9364, 0.6619, 0.4862], ["O", 0.0997, 0.8177, 0.1633], ["O", 0.7522, 0.2823, 0.1396], ["O", 0.4566, 0.3415, 0.8255], ["O", 0.9157, 0.072, 0.1088], ["O", 0.1948, 0.5908, 0.163], ["O", 0.0051, 0.925, 0.3593], ["Mg", 0.8642, 0.2076, 0.0237], ["Mg", 0.4319, 0.2554, 0.3567], ["Mg", 0.2873, 0.4898, 0.6654], ["Mg", 0.662, 0.7721, 0.9033], ["O", 0.3499, 0.7713, 0.0971], ["O", 0.2912, 0.3307, 0.2651], ["O", 0.5248, 0.2564, 0.0531], ["O", 0.2792, 0.8884, 0.3401], ["O", 0.6619, 0.5419, 0.1912], ["O", 0.0089, 0.3188, 0.1954], ["O", 0.3361, 0.6011, 0.8245], ["Mg", 0.1664, 0.7077, 0.7781], ["Mg", 0.2606, 0.4946, 0.3079], ["O", 0.4872, 0.7177, 0.6089], ["O", 0.5219, 0.9683, 0.5077], ["Mg", 0.3701, 0.3306, 0.1116], ["Mg", 0.001, 0.1545, 0.6363], ["Mg", 0.2451, 0.5688, 0.98], ["Mg", 0.7668, 0.7258, 0.4645], ["Ta", 0.0158, 0.407, 0.8085], ["Ta", 0.6287, 0.588, 0.6345], ["O", 0.2761, 0.852, 0.7927], ["O", 0.5996, 0.7375, 0.0555]]}, "run_times": ["r²SCAN and HSE06 on the channel's crystal in our DFT code (8 atoms): 227 s on 16 vCPUs (AMD EPYC).", "melt, quench and vibrations of the glass with PET-MAD, 6 runs (115 atoms): 1,229 to 3,295 s each on 4 vCPUs (AMD EPYC, Intel Xeon).", "r²SCAN relaxation of the glass in our DFT code, 6 runs (115 atoms): 214 to 335 s each on 16 vCPUs (AMD EPYC, Intel Xeon).", "levels of the glass in our DFT code, once with HSE06 and twice with dielectric-dependent PBE0, 6 runs (115 atoms): 270 to 458 s each on 16 vCPUs (AMD EPYC, Intel Xeon).", "melt and quench of the insulator on the channel with PET-MAD, 10 runs (242 atoms): 1,206 to 2,637 s each on 16 vCPUs (AMD EPYC).", "r²SCAN relaxation of the stack in our DFT code, 10 runs (242 atoms): 223 to 637 s each on 16 vCPUs (AMD EPYC, Intel Xeon)."]}